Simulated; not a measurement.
{"formula": "Y3Rh2Si3", "space_group": "Cmcm", "property": "dilute substitutional solute", "of": {"solute": "Sb"}, "method": {"name": "r²SCAN supercell, relaxed in a fixed cell and corrected for its strain", "program": "dft", "known_error": "In pure non-magnetic metals, plain r²SCAN missed 22 measured heats of solution by 0.13 eV on average and up to 0.5, 32 changes of volume by 0.6 Å³ and up to 3.8, with transition metals' the worst, and 18 bindings with a vacancy by 0.07 eV and up to 0.2, and all three heats at saturation were 0.3 to 0.7 eV too high; no compound was checked."}, "notes": ["One atom of Sb took the place of one of Si or Rh or Y in a supercell of 80 atoms that repeats every 10.7 Å, and the atoms were relaxed in the fixed cell. Each of five unlike sites was calculated.", "An element's sites are numbered in the order in which the structure lists them."], "caution": "Some of these results are doubtful; see the notes after them.", "values": {"replaces": "Si", "site": ["Si", "4c", 0, 0.8361, 0.25], "heat_of_solution_from_its_element_eV": -1.72, "chemical_potential_of_the_replaced_atom_for_that_heat_from_its_element_eV": -1.31, "heat_of_solution_at_saturation_eV": 0.54, "change_of_volume_Å3_per_solute_atom": 8.2}, "structure": {"cell": {"a": 4.177, "b": 10.655, "c": 13.749}, "sites": [["Y", "4c", 0, 0.1445, 0.25], ["Y", "8f", 0, 0.4203, 0.1136], ["Rh", "8f", 0, 0.2854, 0.5794], ["Si", "4c", 0, 0.8361, 0.25], ["Si", "8f", 0, 0.1117, 0.0396]], "relaxed_in": "r²SCAN", "starting_structure": "a calculated one from the Materials Project"}, "ground_state": {"method": "r²SCAN", "program": "dft", "energy_above_hull_meV_per_atom": 5, "magnetic_order": "none"}, "notes_on_the_results": {"notes": ["Its heat of solution on Si1 is −1.72 eV, counted from rhombohedral Sb (space group R-3m), so dissolving it gives off heat. That is for the growth of the host that favours the solute most, with a chemical potential, counted from the element at 0 K, of −1.31 eV for Si, in equilibrium with solid YRhSi from the Materials Project and solid Y₄Rh₄Si₃ (structure by analogy). The heat would be −1.00 eV on Si2, 0.97 eV on Rh, 1.70 eV on Y1 and 2.33 eV on Y2, in the growth that favours each. So those differences needn't be site preferences. The Sb prefers the site of Si1 to that of Rh by 2.70 eV where the host is grown poorest in Si, and the site of Si1 to that of Rh by 2.53 eV where it is poorest in Rh or Y. At saturation the heat on Si1 is 0.54 eV, with chemical potentials, counted from the elements at 0 K, of −2.10 eV for Sb and −1.15 eV for Si, in equilibrium with solid YRhSi from the Materials Project, solid Y₂RhSi₂ from the Materials Project and solid YSb from the Materials Project. The higher the heat at saturation, the less dissolves.", "With the Sb on Si1, relaxing moves the nearest atoms: 2 Rh by 0.10 Å outwards; 6 Y by 0.10 Å outwards. The Sb ends 0.06 Å off the site, and as nearest neighbours has 2 Rh at 2.80 Å and 7 Y at 3.03 to 3.28 Å. By the cell's stress and the host's bulk modulus, each atom of Sb would swell the crystal by 8.2 Å³, or 43% of a mean atom's volume. For the fixed cell's strain, 0.01 eV has been taken off its energy there. This state has no moments, and no run started with one on the solute.", "On Si2 the Sb would change the volume by +11.1 Å³, and has 3 Rh at 2.64 to 2.82 Å, 1 Si at 2.78 Å and 5 Y at 2.99 to 3.13 Å. On Rh it would change the volume by +10.9 Å³, ends 0.57 Å off the site, and has 4 Si at 2.66 to 3.00 Å and 5 Y at 2.98 to 3.13 Å. On Y1 it would change the volume by +1.5 Å³, ends 0.86 Å off the site, and has 3 Si at 2.66 to 3.02 Å, 2 Rh at 2.86 Å and 2 Y at 3.17 Å. On Y2 it would change the volume by −2.6 Å³, and has 4 Rh at 2.87 to 3.37 Å, 7 Si at 2.92 to 3.39 Å and 1 Y at 3.32 Å.", "No site between the atoms was calculated. Each cell was relaxed again after the Sb had been pushed 0.3 Å off its place, so that no symmetry could hold it. That lowered the cell's energy by 0.32 eV for the lone Sb on Y1, and the results above are for that form. A lower form may still have been missed. Zero-point motion and the entropy of vibrations are left out."]}, "run_times": {"this_property": ["Choice of a supercell: 3 s on 16 vCPUs (AMD EPYC).", "r²SCAN single point, 15 runs: from 65 s (16 atoms, 600 k-points) to 5.7 min (80 atoms, 120 k-points) on 16 vCPUs (AMD EPYC), summing to 42 min.", "r²SCAN relaxation in a fixed cell, 16 runs (80 atoms, 18 k-points): from 53 s (5 steps) to 2.4 min (8 steps) on 16 vCPUs (AMD EPYC), summing to 24 min.", "Together these used 17 vCPU-hours.", "Its runs, timed or not, include those on the perfect crystal, but not any shared ones behind its elements' energies and its competing phases."]}}